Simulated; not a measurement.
{"formula": "K3Sc2CrSe6", "space_group": "C2/m", "property": "orbital make-up of the electronic states", "method": {"name": "r²SCAN+rVV10, with Löwdin's projections of the states", "program": "our DFT code", "known_error": "In our tests on 61 crystals, our DFT code and VASP agreed within 0.05 eV on a centre and 1 point on a share nine times in ten, but another choice of orbitals often changes a share by 10 to 60% of itself, and typically moves a centre by 0.1 eV, or by 0.3 for an early metal's d and 0.7 for a metal's p."}, "notes": ["Our DFT code projects the states on free atoms' orbitals, made orthogonal by Löwdin's method, and our own script averages over energy, so counts and shares are approximate.", "A shell's centre is the mean energy of the middle 80% of its filled states, over all its element's atoms, and its marks are the means around their 10% and 90% points. Its count includes its share of the bonds, so a formally empty shell has one too.", "Energies are from the valence-band top, and states are counted down to −17 eV. A shell may have gaps between its marks, so its centre is a mean and needn't be a level. Weight in a distant band can pull a mark far out, and the centre too.", "The shares of the highest filled and the lowest empty state are means over any states that are degenerate with them. Those within 0.3 eV can differ, since a flatter band nearby can outweigh that state.", "The rest of the states lies in shells that aren't named, such as most elements' outer s, or in no orbital, as between the atoms. Most metals' empty p shells aren't projected on, so their neighbours' counts and shares take in part of that weight.", "The d shell of Sc is wide enough to take in part of the neighbours' states, so its weight in the filled states can be too high.", "These states are calculated without spin–orbit coupling, which would split Se 4p.", "The remaining notes are on the crystal's structure and ground state.", "Without a U, the gap in r²SCAN+rVV10 of a compound with moments on an open d shell can be several times too narrow.", "r²SCAN+rVV10 can choose the wrong magnetic order, or give one to a crystal that really has none."], "caution": "The crystal's structure or ground state is in some doubt; see the notes after the results.", "values": {"filled_shells": {"K 3p": {"electrons_per_atom": 6.0, "centre_eV": -13.79, "lower_mark_eV": -14.0, "upper_mark_eV": -13.4}, "Sc 3d": {"electrons_per_atom": 1.6, "centre_eV": null, "lower_mark_eV": null, "upper_mark_eV": -1.2}, "Cr 3d": {"electrons_per_atom": 4.7, "centre_eV": -1.95, "lower_mark_eV": -3.8, "upper_mark_eV": -0.8}, "Se 4p": {"electrons_per_atom": 4.9, "centre_eV": -2.13, "lower_mark_eV": -3.6, "upper_mark_eV": -0.8}}, "shares_within_0.3_eV_of_the_valence_band_top_percent": {"Se 4p": 93, "Cr 3d": 3, "Sc 3d": 2, "the rest": 2}, "shares_within_0.3_eV_of_the_conduction_band_bottom_percent": {"Cr 3d": 45, "Se 4p": 31, "Sc 3d": 16, "the rest": 8}, "shares_of_the_highest_filled_state_percent": {"Se 4p": 98, "the rest": 1}, "shares_of_the_lowest_empty_state_percent": {"Cr 3d": 47, "Se 4p": 28, "Sc 3d": 14, "the rest": 11}, "other_spins_edge_below_the_valence_band_top_eV": 0.04, "other_spins_edge_above_the_conduction_band_bottom_eV": 0.23, "top_and_bottom_have_opposite_spins": false}, "structure": {"cell": {"a": 6.781, "b": 11.748, "c": 7.822, "beta": 106.84}, "sites": [["K", "2a", 0, 0, 0], ["K", "4g", 0, 0.3294, 0], ["Sc", "4h", 0, 0.1662, 0.5], ["Cr", "2d", 0, 0.5, 0.5], ["Se", "4i", 0.2444, 0, 0.6939], ["Se", "8j", 0.2244, 0.3398, 0.6924]], "relaxed_in": "r²SCAN+rVV10", "starting_structure": "a calculated one from the Alexandria database"}, "ground_state": {"method": "r²SCAN+rVV10", "program": "our DFT code", "energy_above_hull_meV_per_atom": 19, "magnetic_order": "ferromagnetic", "kind_of_order_is_decided_in_this_method": false}, "notes_on_the_results": {"notes": ["Part of Sc 3d lies far down, among the s bands, which pull its lower mark down to −8.2 eV, and can pull its centre too, which comes out at −2.34 eV, so neither is given as a value.", "The highest energy at which K 3p holds most of the states is −13.63 eV, and the next band begins 0.50 eV above that.", "The remaining notes are on the crystal's structure and ground state.", "The magnetic order is undecided, since the lowest states are too close to rank with confidence."]}, "run_times": {"this_property": ["Our DFT code, r²SCAN+rVV10 single point with density of states (12 atoms, 100 k-points, 800-point k-mesh for the density of states, spin-polarised): 49 s on 16 vCPUs (AMD EPYC)."]}}